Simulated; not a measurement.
{"formula": "(O2)AuF6", "space_group": "P-1", "property": "magnetic ground state among collinear orders", "method": {"name": "r²SCAN+rVV10", "program": "dft", "known_error": "On insulators without a U in our tests, it told rightly whether a magnet has a net moment or is an antiferromagnet in 124 of 135, missed measured ordered moments by 0.4 μB on average, and gave an order to 9 of 22 that really have none. Its competing phases and elements may have used any of our builds. Put on one zero, their energies agreed within 0.13 meV per atom in nine of ten, but about one magnetic run in fifty ended in another state."}, "notes": ["The moments are spins alone, and a site's is that within a sphere whose radius is about 0.4 of its atom's shortest bond.", "The values with spin–orbit coupling rest on a further run, with no atom moved and the spins started along c. All the others leave it out."], "caution": "Some of these results are doubtful; see the notes after them.", "values": {"magnetic_order": "ferromagnetic", "kind_of_order_is_decided_in_this_method": false, "net_moment_μB_per_formula_unit": 1.0, "magnetisation_T": 0.1, "site_moments_μB": {"O": 0.29}, "with_spin_orbit": {"sizes_of_spin_moments_μB": {"O": 0.29}, "net_spin_moment_μB_per_formula_unit": 1.01}, "without_it_on_the_same_k_points": {"sizes_of_spin_moments_μB": {"O": 0.29}, "net_spin_moment_μB_per_formula_unit": 1.0}, "list_of_orders": [{"order": "spins opposed in all of the O–O pairs at 3.76 Å, none at 4.59 Å and all at 4.67 Å", "energy_meV_per_magnetic_atom": 0.0}, {"order": "parallel spins", "energy_meV_per_magnetic_atom": 0}, {"order": "spins opposed in none of the O–O pairs at 3.76 Å, all at 4.59 Å and all at 4.67 Å", "energy_meV_per_magnetic_atom": 0.1}, {"order": "spins opposed in all of the O–O pairs at 3.76 Å, none at 4.59 Å and none at 4.67 Å", "energy_meV_per_magnetic_atom": 0.1}]}, "structure": {"cell": {"a": 4.805, "b": 4.874, "c": 5.054, "alpha": 87.35, "beta": 79.67, "gamma": 76.44}, "sites": [["Au", "1a", 0, 0, 0], ["O", "2i", 0.3986, 0.491, 0.4614], ["F", "2i", 0.0601, 0.3057, 0.1867], ["F", "2i", 0.2128, 0.0976, 0.6669], ["F", "2i", 0.3528, 0.7671, 0.0817]], "relaxed_in": "r²SCAN+rVV10", "starting_structure": "a calculated one from the Materials Project"}, "ground_state": {"method": "r²SCAN+rVV10", "program": "dft", "energy_above_hull_meV_per_atom": 5}, "notes_on_the_results": {"notes": ["By their coarse meshes of k-points, the list's energies can be several meV off.", "Started from a learned potential's guess instead, DFT relaxes the crystal into another form, with space group P-1 and 12.65 Å³ per atom, which is 5 meV per atom lower. That form is ferromagnetic, with moments of up to 0.29 μB within atomic spheres.", "The crystal lies 5 meV per atom above another structure of this formula, one from the Materials Project in space group P-1 too, with much the same sites.", "The magnetic order is undecided, since the lowest states are too close to rank with confidence. One of them has opposed spins and no net moment, and the values are for another.", "This is the lowest state found from nine collinear starts. The list's distances and energies, per O, are from rougher runs with fewer k-points, on the structure relaxed from parallel spins. With the full k-points, and relaxed only where that promised a gain, the best other state lies within 0.1 meV per O of it. The gap depends on the order: in r²SCAN+rVV10 and on the same k-points, another state, with opposed spins and no net moment, has a gap that is 0.06 eV wider. The list leaves out further states, from +0.2 up.", "In r²SCAN+rVV10, a gap as narrow as this crystal's is often half the real one, or less."]}}